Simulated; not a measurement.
{"formula": "Zr3Co2Ir", "space_group": "Cmmm", "property": "Bader charges", "method": {"name": "r²SCAN, with Bader's analysis of the density", "program": "our DFT code", "known_error": "In our tests on over 100 crystals, our DFT code's and VASP's mean charges of an element differed by 0.01 e in the median, and by about 0.3 e at most, in perchlorates, where our DFT code's match a calculation with all the electrons."}, "notes": ["Sites are numbered by element in the order of the structure's list, and are given only where an element's atoms differ by 0.05 e or more.", "A Bader charge is not an oxidation state: in a salt it's usually smaller, and in an alloy it also counts how the atoms share the space.", "Our own script averages the atoms' charges, and gives any maximum of the density on a bond between two like atoms of a non-metal or metalloid to those atoms.", "Electrons between the atoms, as in an electride, count as an atom's unless the density has a maximum there.", "The values leave out spin–orbit coupling.", "The remaining notes are on the crystal's structure and ground state.", "r²SCAN can give a metal moments that are too large, or that the real one lacks, and can choose the wrong order."], "structure": {"cell": {"a": 4.566, "b": 13.727, "c": 3.265}, "sites": [["Zr", "2a", 0, 0, 0], ["Zr", "4i", 0, 0.3302, 0], ["Co", "4j", 0, 0.1661, 0.5], ["Ir", "2c", 0.5, 0, 0.5]], "relaxed_in": "r²SCAN", "starting_structure": "a calculated one from the Alexandria database"}, "values": {"mean_charges_e": {"Zr": 1.47, "Co": -1.15, "Ir": -2.11}, "charges_of_unlike_sites_e": {"Zr1": 1.55, "Zr2": 1.44}, "mean_basin_volumes_Å3": {"Zr": 13.9, "Co": 18.1, "Ir": 24.6}}, "ground_state": {"method": "r²SCAN", "program": "our DFT code", "energy_above_hull_meV_per_atom": 0, "magnetic_order": "ferromagnetic"}, "run_times": {"this_property": ["Our DFT code, r²SCAN single point with Bader charges (6 atoms, 864 k-points, spin-polarised): 96 s on 4 vCPUs (AMD EPYC)."]}}